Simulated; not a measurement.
{"formula": "Na2PuS3", "space_group": "C2/m", "property": "magnetic ground state among collinear orders", "method": {"name": "r²SCAN", "program": "dft", "known_error": "On compounds of Ce, Yb and the actinides in our tests, it told rightly whether a magnet has a net moment or is an antiferromagnet in 29 of 41, and gave moments to 30 of 43 that have no magnetic order."}, "notes": ["The moments are spins alone, and a site's is that within a sphere whose radius is about 0.4 of its atom's shortest bond.", "A label such as S1 counts that element's sites, in the structure's order.", "The values with spin–orbit coupling rest on a further run, with no atom moved and the spins started along c. All the others leave it out. A small change in an actinide's spin doesn't show that the coupling matters little.", "A partly filled 5f shell has several states in r²SCAN, and a calculation can end in one that is up to 0.1 eV per atom above the lowest, with another gap and another ranking of the magnetic orders.", "The moments on plutonium are the spins alone, without the orbital moment, which opposes the spin and is usually as large or larger. The real moments on plutonium, and their order, may be quite different, or they may vanish. With five 5f electrons plutonium's real moment is about 1 μB at most, and with six it is zero, so a larger spin here doesn't mean a larger real moment.", "r²SCAN puts the filled 5f levels of plutonium too high and the empty ones too low, so the real gap may be much wider than r²SCAN's."], "caution": "Some of these results are doubtful; see the notes after them.", "structure": {"cell": {"a": 6.939, "b": 12.151, "c": 6.954, "beta": 109.88}, "sites": [["Na", "2a", 0, 0, 0], ["Na", "2d", 0, 0.5, 0.5], ["Na", "4g", 0, 0.3403, 0], ["Pu", "4h", 0, 0.167, 0.5], ["S", "4i", 0.2209, 0, 0.7294], ["S", "8j", 0.2459, 0.1784, 0.272]], "relaxed_in": "r²SCAN", "starting_structure": "a calculated one from the Alexandria database"}, "values": {"magnetic_order": "ferromagnetic", "kind_of_order_is_decided_in_this_method": false, "net_moment_μB_per_formula_unit": 4.0, "magnetisation_T": 0.34, "site_moments_μB": {"Pu": 4.03, "S1": -0.08, "S2": -0.1}, "with_spin_orbit": {"sizes_of_spin_moments_μB": {"Pu": 3.83}, "net_spin_moment_μB_per_formula_unit": 3.86}, "without_it_on_the_same_k_points": {"sizes_of_spin_moments_μB": {"Pu": 4.03}, "net_spin_moment_μB_per_formula_unit": 4.0}}, "ground_state": {"method": "r²SCAN", "program": "dft", "energy_above_hull_meV_per_atom": 0}, "notes_on_the_results": {"notes": ["By their coarse meshes of k-points, the list's energies can be several meV off.", "The magnetic order is undecided, since the lowest states are too close to rank with confidence. One of them has opposed spins and no net moment, and the values are for another.", "This is the lowest state found from 13 collinear starts. The list's distances and energies, per Pu, are from rougher runs with fewer k-points, on the structure relaxed from parallel spins. With the full k-points, and relaxed only where that promised a gain, the best other state lies 0.4 meV per Pu higher. The gap depends on the order: in r²SCAN and on the same k-points, another state, with opposed spins and no net moment, has a gap that is 0.06 eV wider. The list leaves out further states, from +10.9 up."]}}